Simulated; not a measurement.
{"formula": "ScRu5Ga4", "space_group": "P4/mmm", "property": "magnetic ground state among collinear orders", "method": {"name": "r²SCAN", "program": "dft", "known_error": "On metals with no moment on V to Ni or in an f shell in our tests, it told rightly whether a magnet has a net moment or is an antiferromagnet in 4 of 7, gave moments to 7 of 18 that have no magnetic order, and made weak magnets' moments several times too large. Its competing phases and elements may have used any of our builds. Put on one zero, their energies agreed within 0.13 meV per atom in nine of ten, but about one magnetic run in fifty ended in another state."}, "notes": ["The moments are spins alone, and a site's is that within a sphere whose radius is about 0.4 of its atom's shortest bond.", "A label such as Ru1 counts that element's sites, in the structure's order."], "caution": "Some of these results are doubtful; see the notes after them.", "structure": {"cell": {"a": 3.059, "c": 15.034}, "sites": [["Sc", "1a", 0, 0, 0], ["Ru", "1d", 0.5, 0.5, 0.5], ["Ru", "2h", 0.5, 0.5, 0.1117], ["Ru", "2h", 0.5, 0.5, 0.3046], ["Ga", "2g", 0, 0, 0.2051], ["Ga", "2g", 0, 0, 0.4018]], "relaxed_in": "r²SCAN", "starting_structure": "a calculated one from the Alexandria database"}, "values": {"magnetic_order": "ferromagnetic", "kind_of_order_is_decided_in_this_method": false, "net_moment_μB_per_formula_unit": 0.58, "magnetisation_T": 0.048, "site_moments_μB": {"Ru1": 0.2, "Ru2": 0.05, "Ru3": 0.14}, "spin_polarisation_at_fermi_level_percent": -8}, "ground_state": {"method": "r²SCAN", "program": "dft", "energy_above_hull_meV_per_atom": 70}, "notes_on_the_results": {"notes": ["The polarisation is averaged over about 0.1 eV, and is negative since it favours the minority spin.", "The magnetic order is undecided, since the lowest states are too close to rank with confidence. One of them has opposed spins and no net moment, and the values are for another. DFT often gives a metal weak moments that the real one lacks, so this one's may not be real.", "No state is clearly lower than this one, of those found from 14 collinear starts. With the full k-points, and relaxed only where that promised a gain, the best other state, in which the share of Ru3–Ru3 pairs that are opposed is all at 9.16 Å, lies 0.2 meV per magnetic atom lower. That is so slight that parallel spins are shown by convention. The atoms that count as magnetic here are 3/5 of the Ru."]}}